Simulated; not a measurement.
{"formula": "BaNi2Sn2", "space_group": "C2/m", "property": "Mössbauer parameters", "of": {"nucleus": "119Sn"}, "method": {"name": "r²SCAN", "program": "dft", "known_error": "In our tests its isomer shifts missed 27 measured ones by 0.12 mm/s on average, and its splittings were typically a quarter off, and too large for tin(II)."}, "notes": ["The parameters are for atoms at rest. Velocities are for the γ ray of 23.87 keV. The splitting has the sign of eQVzz, for the excited level's tabulated quadrupole moment Q of −132 mb (Stone, IAEA, INDC(NDS)-0833, 2021).", "The isomer shift is against CaSnO₃ or SnO₂, from the density at the nucleus by a straight line that is fitted to the measured shifts of 27 sites. How well it ranks similar crystals hasn't been tested.", "Spin–orbit coupling is left out, which can move the gradients at and beside Sn. In our tests it moved some heavy elements' by next to nothing, and Bi's in Bi₂Se₃ by over half."], "structure": {"cell": {"a": 6.332, "b": 6.634, "c": 6.158, "beta": 115.34}, "sites": [["Ba", "2a", 0, 0, 0], ["Ni", "4h", 0, 0.1959, 0.5], ["Sn", "4i", 0.3756, 0, 0.6773]], "relaxed_in": "r²SCAN", "starting_structure": "a calculated one from the Alexandria database"}, "values": {"sites": {"Sn": {"isomer_shift_mm_per_s": 1.93, "quadrupole_splitting_mm_per_s": -1.44, "Vzz_1e21_V_per_m2": 17.3, "asymmetry": 0.11, "Vzz_axis": "at 80° to its shortest bond (to Ni)"}}}, "ground_state": {"method": "r²SCAN", "program": "dft", "energy_above_hull_meV_per_atom": 37, "magnetic_order": "none"}, "notes_on_the_results": {"notes": ["By Löwdin's projections, Sn's valence shell holds 1.46 s and 2.93 p electrons, of which the p orbital along the axis of Vzz holds 0.88 electrons, and the two across it 1.02 each on average. These counts move charge from anions to cations, so they compare only between sites with like neighbours, and to about 0.03 electron. In our tests an imbalance of under 0.2 electron followed the gradient poorly. In a few test crystals an s electron was worth about +3.6 mm/s of shift, and a p electron −0.4."]}, "run_times": {"this_property": ["r²SCAN single point with electric field gradients, 2 runs (5 atoms): 17 s (1,600 k-points) and 31 s (3,456 k-points) on 16 vCPUs (AMD EPYC).", "r²SCAN single point (5 atoms, 768 k-points): 36 s on 4 vCPUs (AMD EPYC).", "Together these used 15 vCPU-minutes."]}}